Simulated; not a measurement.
{"formula": "PrNi", "space_group": "Cmcm", "property": "relaxed structure and ground state", "method": {"name": "rev-vdW-DF2", "program": "VASP 6.6.1", "in_general": "The crystal is relaxed with density functional theory in VASP, a plane-wave PAW code, using rev-vdW-DF2, a nonlocal van der Waals functional, with spin. DFT starts from a learned potential's guess (PET-MAD or PET-OMat) where that lies near the starting structure, and from the starting structure too where the guess goes far. A few collinear magnetic orders are tried wherever a moment survives, and the relaxation keeps the starting symmetry unless such an order lowers it. All this is at 0 K, for perfectly ordered crystals, without zero-point energy, spin–orbit coupling or a Hubbard U. VASP gives the energies, forces and stresses, and our own optimiser moves the atoms and the cell, with the stress corrected for the finite cutoff.", "caveats": ["Holding 4f in the core can leave false steps in formation energy against La and Lu, which keep it in the valence. We haven't measured them in rev-vdW-DF2. A frozen 4f shell overstates the lanthanides' contraction. In our r²SCAN tests against measured cells, insulators' volumes were typically 2% too large with Pr or Nd and 1 to 2% too small with Dy to Tm, against 0.5% too large with Y, La or Lu.", "Our PAW files hold the 4f electrons of Pr in the core, as those of a trivalent ion, so its 4f moments and levels are left out unless a method treats that shell by name."]}, "notes": ["Pr is calculated as trivalent, with its 4f electrons held in the core, so their moment and levels are left out.", "Holding 4f in the core can leave false steps in formation energy against La and Lu, which keep it in the valence. We haven't measured them in rev-vdW-DF2. A frozen 4f shell overstates the lanthanides' contraction. In our r²SCAN tests against measured cells, insulators' volumes were typically 2% too large with Pr or Nd and 1 to 2% too small with Dy to Tm, against 0.5% too large with Y, La or Lu."], "values": {"volume_Å3_per_atom": 21.88, "density_g_per_cm3": 7.57, "formation_energy_eV_per_atom": -0.327, "band_gap_eV": 0.0, "magnetic_order_without_4f_moments": "none"}, "structure": {"cell": {"a": 3.834, "b": 10.572, "c": 4.319}, "sites": [["Pr", "4c", 0, 0.1377, 0.25], ["Ni", "4c", 0, 0.4273, 0.25]], "relaxed_in": "rev-vdW-DF2", "starting_structure": "a measured one from the Crystallography Open Database", "before_relaxation": {"space_group": "Cmcm", "cell": {"a": 3.831, "b": 10.543, "c": 4.369}, "sites": [["Pr", "4c", 0, 0.1382, 0.25], ["Ni", "4c", 0, 0.4276, 0.25]]}}, "measured": ["Measured at an unlisted temperature: a = 3.831 Å, b = 10.543 Å and c = 4.369 Å (Physical Review B 68, 134452, 2003; COD 1534001). The relaxed volume is 0.8% smaller. In the measured cell, the relaxed fractional coordinates put every atom within 0.01 Å of its measured place."], "notes_on_the_results": {"notes": ["Relaxed PrNi: space group Cmcm, 4 atoms in the primitive cell, 21.88 Å³ per atom, 7.57 g/cm³", "Neighbours: Pr has 7 Ni (2 at 2.94, 4 at 2.97 and 1 at 3.06 Å) and 8 Pr (2 at 3.63, 4 at 3.74 and 2 at 3.83 Å). Ni has 2 Ni at 2.65 Å (109° apart) and 7 Pr (2 at 2.94, 4 at 2.97 and 1 at 3.06 Å).", "Formation energy: −0.327 eV per atom, from double hcp Pr (space group P6_3/mmc) and ferromagnetic fcc Ni (space group Fm-3m).", "Magnetism: no moments. No lower state came from starting with parallel or opposed spins. Pr's 4f moment is left out, since its 4f electrons are held in the core.", "Band gap (rev-vdW-DF2): none, so it is a metal. The density of states at the Fermi level, averaged over about 0.1 eV, is 0.79 per eV per atom."]}, "run_times": {"this_calculation": ["VASP, rev-vdW-DF2 single point, 11 runs (light settings): from 30 s (4 atoms, 75 k-points, spin-polarised) to 3.4 min (8 atoms, 144 k-points, spin-polarised) on 16 vCPUs, summing to 19 min.", "The learned potential PET-OMat, finite-difference Hessian to precondition DFT's relaxation, 2 runs (4 atoms): 9 to 10 s each on 4 vCPUs (AMD EPYC).", "VASP, rev-vdW-DF2 relaxation, 2 runs (4 atoms, 5 steps): 3.2 min (216 k-points) and 8.3 min (1,200 k-points) on 16 vCPUs (AMD EPYC).", "VASP, rev-vdW-DF2 single point with band energies (4 atoms, 480 k-points, bands at 238 k-points): 1.7 min on 16 vCPUs (Intel Xeon).", "Together these used 8.7 vCPU-hours."]}}